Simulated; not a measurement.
{"formula": "Rb6Te2O9", "space_group": "C2/c", "property": "Bader charges", "method": {"name": "r²SCAN, with Bader's analysis of the density", "program": "our DFT code", "known_error": "In our tests on over 100 crystals, our DFT code's and VASP's mean charges of an element differed by 0.01 e in the median, and by about 0.3 e at most, in perchlorates, where our DFT code's match a calculation with all the electrons."}, "notes": ["Sites are numbered by element in the order of the structure's list, and are given only where an element's atoms differ by 0.05 e or more.", "A Bader charge is not an oxidation state: in a salt it's usually smaller, and in an alloy it also counts how the atoms share the space.", "Our own script averages the atoms' charges, and gives any maximum of the density on a bond between two like atoms of a non-metal or metalloid to those atoms.", "The values leave out spin–orbit coupling.", "The remaining notes are on the crystal's structure and ground state.", "The gap in r²SCAN is typically 20 to 30% too narrow, by our tests."], "values": {"mean_charges_e": {"Rb": 0.86, "Te": 3.13, "O": -1.27}, "charges_of_unlike_sites_e": {"Te1": 3.18, "Te2": 3.09, "O1": -1.3, "O2": -1.32, "O3": -1.22, "O4": -1.21, "O5": -1.31}, "mean_basin_volumes_Å3": {"Rb": 26.4, "Te": 12.3, "O": 18.9}}, "structure": {"cell": {"a": 12.056, "b": 12.694, "c": 11.035, "beta": 123.1}, "sites": [["Rb", "8f", 0.1275, 0.1502, 0.4752], ["Rb", "8f", 0.132, 0.3975, 0.0291], ["Rb", "8f", 0.2201, 0.3614, 0.7619], ["Te", "4e", 0, 0.3759, 0.25], ["Te", "4e", 0, 0.8965, 0.25], ["O", "4e", 0, 0.5247, 0.25], ["O", "8f", 0.0998, 0.3786, 0.4584], ["O", "8f", 0.1024, 0.0191, 0.7154], ["O", "8f", 0.1059, 0.1858, 0.9078], ["O", "8f", 0.132, 0.2926, 0.256]], "relaxed_in": "r²SCAN", "starting_structure": "a calculated one from the Materials Project"}, "ground_state": {"method": "r²SCAN", "program": "our DFT code", "energy_above_hull_meV_per_atom": 0, "magnetic_order": "none"}, "run_times": {"this_property": ["Our DFT code, r²SCAN single point with Bader charges (34 atoms, 60 k-points): 22 s on 16 vCPUs (AMD EPYC)."]}}